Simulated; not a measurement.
{"formula": "TiPtGe", "space_group": "F-43m", "property": "orbital make-up of the electronic states", "method": {"name": "r²SCAN, with Löwdin's projections of the states", "program": "our DFT code", "known_error": "In our tests on 61 crystals, our DFT code and VASP agreed within 0.05 eV on a centre and 1 point on a share nine times in ten, but another choice of orbitals often changes a share by 10 to 60% of itself, and typically moves a centre by 0.1 eV, or by 0.3 for an early metal's d and 0.7 for a metal's p."}, "notes": ["Our DFT code projects the states on free atoms' orbitals, made orthogonal by Löwdin's method, and our own script averages over energy, so counts and shares are approximate.", "A shell's centre is the mean energy of the middle 80% of its filled states, over all its element's atoms, and its marks are the means around their 10% and 90% points. Its count includes its share of the bonds, so a formally empty shell has one too.", "Energies are from the valence-band top, and states are counted down to −12 eV, or −17 for Ti 3d, Ge 4s and Ge 4p. A shell may have gaps between its marks, so its centre is a mean and needn't be a level. Weight in a distant band can pull a mark far out, and the centre too.", "The shares of the highest filled and the lowest empty state are means over any states that are degenerate with them. Those within 0.3 eV can differ, since a flatter band nearby can outweigh that state.", "The rest of the states lies in shells that aren't named, such as most elements' outer s, or in no orbital, as between the atoms. Most metals' empty p shells aren't projected on, so their neighbours' counts and shares take in part of that weight.", "These states are calculated without spin–orbit coupling, which would split Pt 5d.", "The remaining notes are on the crystal's structure and ground state.", "In an intermetallic compound, boride, carbide or silicide of a transition metal, the gap in r²SCAN can be too wide as well as too narrow.", "With spin–orbit coupling a gap in r²SCAN is usually too narrow, so it needn't be nearer the real one than the gap without."], "structure": {"cell": {"a": 5.947}, "sites": [["Ti", "4a", 0, 0, 0], ["Pt", "4c", 0.25, 0.25, 0.25], ["Ge", "4b", 0.5, 0.5, 0.5]], "relaxed_in": "r²SCAN", "starting_structure": "a calculated one from the Materials Project"}, "values": {"filled_shells": {"Ti 3d": {"electrons_per_atom": 2.8, "centre_eV": -1.91, "lower_mark_eV": -5.4, "upper_mark_eV": -0.3}, "Pt 5d": {"electrons_per_atom": 8.8, "centre_eV": -4.22, "lower_mark_eV": -5.5, "upper_mark_eV": -2.7}, "Ge 4s": {"electrons_per_atom": 1.5, "centre_eV": -8.77, "lower_mark_eV": -10.2, "upper_mark_eV": -2.9}, "Ge 4p": {"electrons_per_atom": 3.2, "centre_eV": -3.05, "lower_mark_eV": -5.7, "upper_mark_eV": -0.6}}, "shares_within_0.3_eV_of_the_valence_band_top_percent": {"Ti 3d": 78, "Ge 4p": 13, "Pt 5d": 3, "the rest": 6}, "shares_within_0.3_eV_of_the_conduction_band_bottom_percent": {"Ti 3d": 81, "Pt 5d": 9, "Ge 4p": 8, "the rest": 2}, "shares_of_the_highest_filled_state_percent": {"Ti 3d": 89, "Ge 4p": 4, "the rest": 7}, "shares_of_the_lowest_empty_state_percent": {"Ti 3d": 98, "the rest": 2}}, "ground_state": {"method": "r²SCAN", "program": "our DFT code", "energy_above_hull_meV_per_atom": 0, "magnetic_order": "none"}, "run_times": {"this_property": ["Our DFT code, r²SCAN single point with density of states (3 atoms, 7×7×7 k-mesh, 16×16×16 k-mesh for the density of states): 11 s on 4 vCPUs (Intel Xeon)."]}}